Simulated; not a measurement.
{"property": "XPS core-level shifts at a defect", "host": "wurtzite BeO", "formula": "BeO", "space_group": "P6_3mc", "defect": "Li on a site of Be", "symbol": "Li_Be(-1)", "charge": -1, "series": ["Core-level shifts of the host's atoms around a guest on a site of Be in wurtzite BeO"], "method": "Every value is calculated by DFT, and not measured, in the plane-wave PAW program VASP 6.6.1. The cell has 224 sites, on a lattice from r²SCAN in our DFT code, with one mean-value k-point, a cutoff of 410 eV and the PAW files Be_GW, Li_GW and O. The start is the lowest state of this charge in an earlier search of many sites, shapes and spins, in r²SCAN and HSE06. Its relaxation is in the meta-GGA r²SCAN, as a closed shell. That state's bonds, charges and core levels are used to choose at most three atoms, within 5.5 Å of the defect. On that structure, r²SCAN, the screened hybrid HSE06 and the GGA PBEsol give each one's binding energy as the difference of two total energies (ΔSCF), without and with a whole core hole. Its electron leaves the cell, the valence electrons relax, and the atoms and the other core electrons are held. The hole has no spin, and there is no spin–orbit coupling. Such an energy holds a constant of the PAW file, so only its shift is given, from a reference in the same supercell. Our own code aligns each cell with the perfect one by its far atoms' core levels, and takes out the potential of a charged defect's images, as Kumagai and Oba's point charges (Phys. Rev. B 89, 195205) in the crystal's calculated static permittivity. Bader charges are from critic2, with the smooth valence density summed in the whole density's basins, so they can differ from all-electron ones. The warm-ups start from neutral atoms' density, which in a charged cell draws a harmless warning from VASP's mixer (BRMIX).", "definitions": "A positive shift is to a higher binding energy. It's that between two peaks of one sample, with one Fermi level, in the limit of few defects. A defect that moves the Fermi level also moves all the peaks together, which isn't counted. A charged defect's own potential is counted, with no screening by free carriers or by a nearby defect of the other sign. The initial-state part is from the Kohn–Sham core level in the ground state, and the screening part is the rest, which is negative where the electrons screen the hole better than at the reference. The final state is the one that an SCF with a closed shell reached, and there are no satellites, widths or intensities. Few atoms lie beside a dilute defect, so a shift doesn't show that its peak could be seen. A small v is a vacancy.", "lab_check": "This method missed its lab check, whose mark was a mean miss of 25%. On 36 shifts of a host's atom with one or two known bonds changed, r²SCAN's mean miss was 0.63 eV, or 56% of the measured shifts' mean size (59% in HSE06 and 52% in PBEsol). Of the 34 that were measured at 0.3 eV or more, it gave 33 the right sign and 1 almost no shift, but it gave the smaller shift of Si–H in silicon the wrong sign. All are lines of O, C, Si, Ge or As, so no metal's line was checked, and none was measured at a lone defect in a bulk crystal. They are of the same bond at a surface, at an interface or in a film, where its strain, screening and charge differ. Our shift was too large in 13 of the 14 where our defect was charged (mostly O–H), and too small in 15 of the 22 where it was neutral. On 6 shifts between two forms of a guest, mostly in heavily doped or implanted samples, r²SCAN's mean miss was 2.55 eV (89%), with every sign right. Most of that miss is from two shifts in SiO₂ between forms of opposite charge, which it made about 2.5 times too large.", "known_error": "In our tests in r²SCAN, a cell about twice as large moved 35 shifts at 16 charged defects by a mean 0.02 eV (1.5% of their mean size) and at most 0.08, and 12 shifts at 6 neutral ones by a mean 0.04 eV (6%) and at most 0.15, at a deep defect in silicon. A cutoff of 600 eV with harder PAW files for the light elements moved 20 shifts by a mean 0.01 eV (0.7%). Like atoms' core levels in the perfect cells differ by up to 0.04 eV, and mostly by under 0.01, so a shift of under 0.1 eV means little. Searching 61 defects again, with three times the random moves, found a lower state at 7 of their 183 stable charges (4%).", "notes": ["Li's own line isn't given, as this defect is the reference for Li's other forms in this crystal.", "For Be 1s, r²SCAN's initial-state shifts are rough, and so are its screening parts. The whole shifts aren't affected."], "lines": [{"line": "O 1s", "atom": "O2", "which": "the O whose bonds the defect changes most, or one of several such, which is on or near a site of its own, 1.8 Å from the nearest part of the defect", "neighbours_in_r²SCAN": "3 Be at 1.58 Å and 1 Li at 1.81 Å", "Bader_charge_in_r²SCAN_e": -1.69, "against": "the line of O in the perfect crystal", "shift_eV": {"r²SCAN": -1.47, "HSE06": -1.5, "PBEsol": -1.46}, "agreement_between_methods": "The three methods agree on the sign. They span 0.04 eV, or 3% of their mean size.", "parts_in_r²SCAN_eV": {"initial_state": -1.58, "screening": 0.11}, "alignment_and_images_included_in_r²SCAN_eV": -0.52, "reference_sites_in_r²SCAN": [{"neighbours": "4 Be at 1.64 to 1.65 Å", "Bader_charge_e": -1.72}]}, {"line": "Be 1s", "atom": "Be14", "which": "of the Be at and around the defect, the one with the largest initial-state shift, which is on or near a site of its own, 2.7 Å from the nearest part of the defect", "neighbours_in_r²SCAN": "4 O at 1.58 to 1.67 Å", "Bader_charge_in_r²SCAN_e": 1.72, "against": "the line of Be in the perfect crystal", "shift_eV": {"r²SCAN": -0.81, "HSE06": -0.82, "PBEsol": -0.8}, "agreement_between_methods": "The three methods agree on the sign. They span 0.02 eV, or 2% of their mean size.", "alignment_and_images_included_in_r²SCAN_eV": -0.51, "reference_sites_in_r²SCAN": [{"neighbours": "4 O at 1.64 to 1.65 Å", "Bader_charge_e": 1.72}]}], "structure_in_r²SCAN": {"shape": "One Li lies on a 4-fold site of Be, with 4 O at 1.81 to 1.83 Å.", "largest_force_eV_per_Å": 0.02, "triplet_above_the_closed_shell_at_this_structure_and_k_point_eV": 8.92, "nearest_and_most_shifted_atoms": {"columns": "atom, x, y and z (Å from the defect's middle), Bader charge (e), and initial-state shift (eV; Be 1s and O 1s) from its own site in the perfect crystal, or for one of the defect's own atoms from its reference", "rows": ["Li1 0.000 0.000 0.000 +0.82 –", "O2 -1.488 -0.859 -0.568 -1.69 -1.58", "O3 1.488 -0.859 -0.568 -1.69 -1.57", "O4 0.000 1.719 -0.568 -1.69 -1.58", "O5 0.000 0.000 1.826 -1.69 -1.51", "Be6 1.363 -0.787 -2.145 +1.72 -0.81", "Be7 -1.363 -0.787 -2.145 +1.72 -0.81", "Be8 0.000 1.575 -2.145 +1.72 -0.81", "O9 0.000 0.000 -2.680 -1.73 -0.62", "Be10 -1.329 -0.768 2.212 +1.72 -0.79", "Be11 1.330 -0.768 2.212 +1.72 -0.79", "Be12 0.000 1.535 2.213 +1.72 -0.79", "Be13 2.693 -0.020 0.006 +1.72 -0.81", "Be14 -2.693 -0.021 0.006 +1.72 -0.82", "Be15 -1.328 2.343 0.006 +1.72 -0.81", "Be16 1.329 2.344 0.006 +1.72 -0.81"]}, "primitive_cell_Å": ["2.6907 0.0000 0.0000", "-1.3454 2.3303 0.0000", "0.0000 0.0000 4.3706"], "supercell_matrix": [[-3, -5, 1], [-5, -3, -1], [4, 1, -2]], "nearest_image_Å": 12.5}, "run_times": ["r²SCAN relaxation in VASP, with core levels and a triplet's single point (224 atoms): 760 s on 16 vCPUs (AMD EPYC).", "r²SCAN relaxation of the perfect cell in VASP, with core levels (224 atoms): 248 s on 16 vCPUs (AMD EPYC).", "r²SCAN single point in VASP, and its Bader charges in critic2, 2 runs (224 atoms): 405 to 473 s each on 16 vCPUs (AMD EPYC).", "r²SCAN single points without a core hole and with each, in VASP, from a semilocal warm-up, 3 runs (224 atoms): 400 to 446 s each on 16 vCPUs (AMD EPYC, Intel Xeon).", "HSE06 single point without a core hole, in VASP, from a semilocal warm-up, 2 runs (224 atoms): 876 to 1,024 s each on 16 vCPUs (AMD EPYC, Intel Xeon).", "HSE06 single point with a core hole, in VASP, from a semilocal warm-up, 4 runs (224 atoms): 675 to 1,056 s each on 16 vCPUs (AMD EPYC, Intel Xeon).", "PBEsol single points without a core hole and with each, in VASP, from a semilocal warm-up, 3 runs (224 atoms): 211 to 366 s each on 16 vCPUs (AMD EPYC).", "PBEsol single point without a core hole, in VASP, from a semilocal warm-up (224 atoms): 63 s on 16 vCPUs (AMD EPYC)."]}